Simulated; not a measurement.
{"material": "amorphous Hf₉₀Y₁₀ oxide", "family": "amorphous high-κ oxides", "design": {"base": "Hf", "second": "Y", "second_percent": 10, "third": null, "third_percent": 0, "fourth": null, "fourth_percent": 0, "nitrogen": 0}, "nominal_atomic_percent": {"Hf": 30.51, "O": 66.1, "Y": 3.39}, "method": "One cell of this glass, which learned potentials quenched from the melt and DFT then relaxed. One cell's values scatter about the glass's. Springs kept the hot anions from pairing. So fast a quench leaves more disorder than a real glass has, and the composition may really crystallise or unmix. VASP then calculated the cells in r²SCAN+rVV10 at one k-point, without spin. A cell counts as relaxed if no force is over 0.15 eV/Å. A learned potential proposes how the ions follow a strain or a field, and directions in which it slides are pinned. That can leave one cell's modulus a fifth too high. The moduli are Voigt's averages, an upper bound. Neighbours are counted within 1.32 times the cation's usual distance to its three nearest anions, and their means are over the cations. The mean bond length averages each kind of bond's median. The formation energy is from the elements' crystals and molecules, whose runs had their own cutoff and k-meshes, with no correction. The electrons' responses are plain r²SCAN's. The spectrum is of independent electrons on a finer mesh, with the empty bands raised by HSE06's shift. Tauc's line is fitted where α is 30,000 to 200,000 per cm, and no gap is given where it ends well below the cells' lowest transitions. The index is at 633 nm, from ε∞ in a finite field, with that spectrum's dispersion.", "check_against_measurements": {"summary": "Against measurements on dense films and bulk glasses of oxides and oxynitrides, this method's mean error, and its root-mean-square error in a change, were: density 1% low and 5% (45 cases); Young's modulus 18% low and 21% (29 cases); index 1% high and 3% (34 cases); dielectric constant κ 3% low and 37% (76 cases); Tauc gap 13% low and 23% (31 cases, and 1 with no value). Over amorphous materials of all sorts, they were 1% high and 2% for 50 bond lengths, and 1% high and 13% for 53 coordination numbers. No formation energy or thermal conductivity was compared.", "properties": {"density": {"bar": "met", "least_change_taken_as_resolved": "12%"}, "Young's modulus": {"bar": "missed, with an error in a change of 21% (23% among films), against a bar of 11% and 64% for predicting no change", "least_change_taken_as_resolved": "26%"}, "refractive index": {"bar": "missed, with an error in a change of 4.1% among films, against a bar of 3.5% and 19% for predicting no change", "least_change_taken_as_resolved": "7%"}, "dielectric constant κ": {"bar": "missed, with an error in a change of 37% (45% among films), against a bar of 15% and 90% for predicting no change", "least_change_taken_as_resolved": "57%"}, "Tauc gap": {"bar": "missed, with an error in a change of 23%, against a bar of 9% and 39% for predicting no change", "least_change_taken_as_resolved": "26%"}, "mean bond length": {"bar": "missed, with an error in a change of 2.7% among films, against a bar of 2% and 22% for predicting no change", "least_change_taken_as_resolved": "4%"}, "mean coordination number": {"bar": "missed, with an error in a change of 13% (15% among films), against a bar of 10% and 69% for predicting no change", "least_change_taken_as_resolved": "17%"}}}, "atoms_in_the_cell": {"Hf": 30, "O": 66, "Y": 4}, "density_g_per_cm3": 9.42, "youngs_modulus_gpa": 150.196, "mean_coordination": 6.647, "mean_bond_length_angstrom": 2.146, "formation_energy_ev_per_atom": -3.758, "static_dielectric_constant": 23.592, "refractive_index": 2.129, "tauc_gap_ev": 5.373, "bulk_modulus_gpa": 134.748, "shear_modulus_gpa": 57.142, "electronic_dielectric_constant": 4.401, "hse06_gap_between_levels_at_gamma_ev": 5.282, "failures": [], "structure_from_the_learned_potential": {"cubic_cell_side_angstrom": 10.655, "positions_angstrom": {"Hf": [[2.434, 2.089, 7.298], [8.794, 6.998, 3.159], [10.187, 6.973, 10.111], [3.862, 4.135, 0.142], [9.814, 0.372, 9.67], [0.099, 9.07, 1.62], [0.218, 4.106, 2.095], [5.306, 1.753, 2.724], [6.752, 6.8, 9.225], [3.523, 9.658, 2.453], [2.035, 1.479, 1.094], [5.423, 1.132, 6.27], [7.453, 4.031, 4.474], [3.691, 10.519, 9.219], [5.294, 6.44, 3.045], [8.502, 6.874, 6.631], [3.263, 7.626, 0.001], [9.158, 1.497, 2.698], [7.151, 9.99, 8.192], [8.223, 3.219, 7.743], [5.367, 4.636, 6.977], [0.15, 3.518, 9.408], [10.537, 3.992, 5.416], [3.128, 4.316, 4.509], [7.358, 4.1, 0.988], [4.576, 8.133, 6.563], [5.848, 2.014, 9.572], [1.128, 8.907, 7.792], [9.459, 9.816, 5.688], [6.652, 9.523, 4.084]], "O": [[7.428, 5.327, 2.786], [3.468, 4.025, 6.494], [0.508, 1.973, 2.382], [7.591, 5.788, 0.036], [7.875, 0.466, 9.973], [4.35, 1.637, 8.055], [5.015, 5.181, 1.431], [8.9, 6.815, 8.6], [1.503, 10.352, 2.174], [2.123, 3.606, 1.126], [9.137, 7.819, 1.203], [5.849, 5.409, 4.972], [3.999, 7.757, 1.948], [0.903, 7.007, 8.652], [7.46, 3.294, 9.687], [10.388, 8.485, 3.518], [5.524, 0.593, 4.369], [3.122, 9.907, 0.394], [3.37, 6.156, 3.93], [5.616, 10.598, 9.777], [1.262, 5.478, 5.774], [1.916, 3.636, 8.595], [4.555, 3.391, 3.531], [9.163, 10.158, 7.715], [9.99, 4.372, 7.691], [6.776, 7.915, 7.27], [3.646, 1.873, 10.44], [5.442, 10.269, 2.137], [0.046, 9.189, 9.687], [0.663, 1.693, 10.274], [6.815, 7.868, 2.667], [10.608, 5.069, 0.046], [6.894, 1.465, 7.821], [3.02, 5.745, 10.02], [5.175, 8.185, 4.689], [5.007, 3.981, 9.023], [7.26, 10.347, 5.939], [3.395, 1.372, 5.684], [8.212, 8.219, 4.868], [1.259, 7.655, 0.784], [1.931, 0.313, 8.198], [4.992, 9.935, 7.343], [10.238, 7.923, 6.449], [9.646, 2.067, 8.531], [7.254, 5.175, 7.541], [9.158, 3.188, 1.172], [9.532, 3.496, 3.648], [2.543, 7.825, 6.523], [5.773, 2.696, 0.885], [6.136, 3.037, 5.958], [1.394, 3.811, 3.822], [9.896, 0.641, 4.378], [7.246, 2.552, 3.051], [4.601, 6.395, 7.569], [7.894, 10.488, 2.845], [3.351, 1.17, 2.686], [8.66, 3.051, 5.826], [5.217, 7.583, 10.175], [10.471, 5.911, 2.869], [0.923, 2.397, 6.034], [7.54, 8.605, 9.62], [8.835, 5.611, 5.077], [2.657, 9.303, 4.175], [9.672, 0.072, 1.094], [3.018, 8.63, 8.828], [0.793, 10.009, 6.054]], "Y": [[2.348, 5.738, 7.739], [7.143, 9.519, 0.869], [1.55, 0.694, 4.402], [1.447, 7.449, 4.613]]}}, "structure_relaxed_by_dft": {"cubic_cell_side_angstrom": 10.605, "positions_angstrom": {"Hf": [[2.418, 2.1, 7.293], [8.762, 6.966, 3.158], [10.086, 6.943, 10.067], [3.862, 4.082, 0.125], [9.736, 0.378, 9.625], [0.089, 9.038, 1.597], [0.235, 4.094, 2.078], [5.276, 1.744, 2.687], [6.726, 6.778, 9.166], [3.485, 9.602, 2.474], [2.024, 1.445, 1.084], [5.386, 1.139, 6.238], [7.417, 3.99, 4.43], [3.654, 10.466, 9.173], [5.276, 6.391, 3.039], [8.446, 6.839, 6.578], [3.251, 7.586, 0.02], [9.109, 1.487, 2.65], [7.114, 9.925, 8.122], [8.168, 3.205, 7.685], [5.339, 4.625, 6.961], [0.116, 3.499, 9.384], [10.477, 3.97, 5.376], [3.105, 4.263, 4.513], [7.323, 4.099, 0.966], [4.521, 8.101, 6.506], [5.864, 1.946, 9.546], [1.094, 8.862, 7.757], [9.425, 9.77, 5.628], [6.615, 9.485, 4.046]], "O": [[7.411, 5.305, 2.763], [3.449, 4.001, 6.501], [0.504, 1.964, 2.352], [7.625, 5.791, 0.021], [7.791, 0.524, 9.962], [4.327, 1.615, 8.032], [5.04, 5.154, 1.394], [8.857, 6.789, 8.525], [1.489, 10.294, 2.206], [2.131, 3.58, 1.127], [9.096, 7.761, 1.222], [5.849, 5.416, 4.96], [3.965, 7.708, 1.963], [0.874, 6.974, 8.626], [7.431, 3.295, 9.631], [10.311, 8.477, 3.518], [5.525, 0.618, 4.34], [3.089, 9.892, 0.417], [3.356, 6.098, 3.921], [5.591, 10.479, 9.699], [1.284, 5.419, 5.74], [1.909, 3.621, 8.607], [4.594, 3.402, 3.535], [9.133, 10.087, 7.685], [9.939, 4.35, 7.65], [6.727, 7.898, 7.234], [3.645, 1.845, 10.392], [5.392, 10.219, 2.13], [0.027, 9.135, 9.689], [0.661, 1.677, 10.207], [6.78, 7.824, 2.643], [10.579, 5.065, 0.065], [6.867, 1.442, 7.768], [3.052, 5.723, 9.969], [5.134, 8.155, 4.636], [5.01, 3.948, 8.965], [7.237, 10.295, 5.899], [3.381, 1.426, 5.643], [8.149, 8.165, 4.841], [1.278, 7.624, 0.801], [1.903, 0.306, 8.165], [4.944, 9.897, 7.267], [10.204, 7.87, 6.385], [9.58, 2.051, 8.48], [7.224, 5.176, 7.517], [9.14, 3.187, 1.12], [9.477, 3.486, 3.604], [2.505, 7.78, 6.503], [5.727, 2.704, 0.867], [6.131, 3.038, 5.955], [1.391, 3.731, 3.809], [9.838, 0.654, 4.338], [7.218, 2.54, 2.979], [4.589, 6.387, 7.557], [7.844, 10.431, 2.786], [3.325, 1.182, 2.693], [8.619, 3.01, 5.772], [5.251, 7.62, 10.187], [10.485, 5.894, 2.932], [0.9, 2.382, 6.041], [7.577, 8.569, 9.555], [8.802, 5.562, 5.051], [2.632, 9.256, 4.201], [9.646, 0.096, 1.08], [3.0, 8.574, 8.802], [0.78, 9.988, 6.036]], "Y": [[2.324, 5.718, 7.727], [7.02, 9.399, 0.836], [1.534, 0.731, 4.385], [1.416, 7.38, 4.572]]}}, "run_times": ["melt and quench on the learned potential PET-MAD-S 1.6, 3 runs (100 atoms): 3,846 to 5,684 s each on 4 vCPUs (Intel Xeon).", "r²SCAN+rVV10 relaxation in VASP, 6 runs (98 to 103 atoms): 281 to 1,684 s each on 16 vCPUs (AMD EPYC, Intel Xeon).", "r²SCAN response to a field in VASP, 4 runs (98 to 100 atoms): 1,065 to 2,289 s each on 16 vCPUs (AMD EPYC, Intel Xeon).", "r²SCAN+rVV10 force constants in VASP, 4 runs (98 to 100 atoms): 751 to 859 s each on 16 vCPUs (AMD EPYC).", "r²SCAN+rVV10 elastic constants in VASP, 6 runs (98 to 103 atoms): 814 to 1,845 s each on 16 vCPUs (AMD EPYC, Intel Xeon).", "HSE06 levels in VASP, 4 runs (98 to 100 atoms): 239 to 394 s each on 16 vCPUs (AMD EPYC, Intel Xeon).", "r²SCAN optical spectrum in VASP, 4 runs (98 to 100 atoms): 603 to 820 s each on 16 vCPUs (AMD EPYC, Intel Xeon).", "melt and quench on the learned potential PET-MAD-S 1.6 (with VASP's single points, to correct its pressure), 3 runs (98 to 103 atoms): 5,080 to 7,227 s each on 4 vCPUs (AMD EPYC)."]}